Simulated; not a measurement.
{"formula": "RbFeO2", "space_group": "Pbca", "property": "magnetic ordering temperature, exchange couplings and magnons", "method": {"name": "r²SCAN linear response, with a classical Monte Carlo", "program": "The DFT code and UppASD 6.0.2"}, "notes": ["The spins are turned slightly, with all the electrons free to relax, and the energy is mapped on E = −Σ J e·e over pairs of unit vectors, so a positive J favours parallel spins.", "The magnons are from linear spin-wave theory without anisotropy.", "The response leaves out the U with which the crystal was relaxed.", "The Curie–Weiss temperature is much rougher than an ordering temperature, and can have the wrong sign where couplings compete.", "A coupling's neighbours are the number of such pairs that an atom of its first site has, on average.", "With the same couplings, quantum spins S would have mean-field and Curie–Weiss temperatures (S + 1)/S times as large as these classical ones.", "An element's sites are numbered as they come in the structure.", "The remaining notes are on the crystal's structure and ground state.", "In our tests on oxides, the gap in r²SCAN with a U missed measured ones by 0.5 eV on average, and was about as often too wide as too narrow.", "r²SCAN+U can choose the wrong magnetic order, or give one to a crystal that really has none."], "structure": {"cell": {"a": 5.713, "b": 11.489, "c": 16.424}, "sites": [["Rb", "8c", 0.1942, 0.2384, 0.1857], ["Rb", "8c", 0.247, 0.0131, 0.5628], ["Fe", "8c", 0.2113, 0.2387, 0.4366], ["Fe", "8c", 0.2448, 0.0062, 0.8116], ["O", "8c", 0.0536, 0.52, 0.2212], ["O", "8c", 0.0854, 0.7123, 0.0191], ["O", "8c", 0.1742, 0.5971, 0.3962], ["O", "8c", 0.1953, 0.1577, 0.8493]], "relaxed_in": "r²SCAN+U (U = 2.5 eV on Fe)", "starting_structure": "a measured one from the Crystallography Open Database"}, "values": {"neel_temperature_K": 982, "mean_field_temperature_K": 1550, "curie_weiss_temperature_K": -1470, "model_keeps_the_order": true, "magnon_bandwidth_meV": 176, "fastest_magnon_speed_km_per_s": 55, "mean_spins_with_what_they_induce_μB": {"Fe1": 4.6, "Fe2": 4.6}, "chief_couplings": [{"pair": "Fe1–Fe2", "distance_Å": 3.49, "neighbours": 1, "spins": "opposed", "J_meV": -94.6}, {"pair": "Fe1–Fe2", "distance_Å": 3.58, "neighbours": 1, "spins": "opposed", "J_meV": -99.9}, {"pair": "Fe1–Fe2", "distance_Å": 5.6, "neighbours": 2, "spins": "parallel", "J_meV": 1.1}, {"pair": "Fe2–Fe2", "distance_Å": 3.5, "neighbours": 2, "spins": "opposed", "J_meV": -97.3}, {"pair": "Fe1–Fe1", "distance_Å": 3.54, "neighbours": 2, "spins": "opposed", "J_meV": -97.9}]}, "measured": ["The measured magnetic order is antiferromagnetic, with nearest Fe neighbours antiparallel, at 10 K, by neutron diffraction, on a powder (Sheptyakov et al., Journal of Physics: Condensed Matter, 2010).", "A real order can be non-collinear, or repeat over a longer distance than any of the few arrangements that are calculated."], "ground_state": {"method": "r²SCAN+U", "program": "dft", "energy_above_hull_meV_per_atom": 0, "magnetic_order": "antiferromagnetic"}, "notes_on_the_results": {"notes": ["In this calculation it is an insulator.", "All of one atom's couplings add up to: Fe1 +401, Fe2 +399 meV. In such a sum each counts as positive where it favours this order. The model fades them out between 7 and 14 Å, and each sum is of the faded ones, though the chief couplings are given whole. In the model, parallel spins lie 390 meV per spin above this order, with the structure held.", "In the model this order is stable against every small turn, so no spiral, canting or other order lies lower.", "The response is on a k-mesh of 20 points, with a smearing of 0.05 eV.", "For Cr, Mn, Fe and Ni, r²SCAN's couplings are usually too strong (judging by Alaei et al., arXiv:2504.15764). Classical spins order too low, which partly hides that in the temperature."]}, "run_times": {"this_property": ["r²SCAN single point (64 atoms, 16 k-points, spin-polarised, light settings): 17 s on 16 vCPUs (AMD EPYC).", "r²SCAN single point with exchange couplings (64 atoms, 20 k-points, spin-polarised): 8.9 min on 60 vCPUs (Intel Xeon).", "UppASD, classical Heisenberg Monte Carlo temperature scan with the model's ground state and spin waves (16 spins and 1,272 couplings per cell, supercells of some thousands of spins): 2.6 min on 2 vCPUs (AMD EPYC).", "Together these used 9.0 vCPU-hours."]}}